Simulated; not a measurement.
{"formula": "PuTa4S8", "space_group": "C2/m", "property": "band gap", "method": {"name": "HSE06, without phonons or spin–orbit coupling", "program": "dft", "known_error": "In our tests HSE06 left no gap in two magnets that are measured to have one of about 1 eV or more."}, "notes": ["The calculation keeps the crystal's symmetry, so it could miss a gap that needs orbitals or charges to order, or atoms to pair.", "The remaining notes are on the crystal's structure and ground state.", "A partly filled 5f shell has several states in r²SCAN, and a calculation can end in one that is up to 0.1 eV per atom above the lowest, with another gap and another ranking of the magnetic orders.", "r²SCAN puts the filled 5f levels of plutonium too high and the empty ones too low, which can close a gap.", "r²SCAN can give a metal moments that are too large, or that the real one lacks, and can choose the wrong order."], "caution": "Some of these results are doubtful; see the notes after them.", "structure": {"cell": {"a": 11.766, "b": 6.913, "c": 8.68, "beta": 128.4}, "sites": [["Pu", "2a", 0, 0, 0], ["Ta", "4h", 0, 0.2974, 0.5], ["Ta", "4i", 0.2827, 0, 0.5134], ["S", "4i", -0.0051, 0, 0.6772], ["S", "4i", 0.4561, 0, 0.235], ["S", "8j", 0.2293, 0.2516, 0.2767]], "relaxed_in": "r²SCAN", "starting_structure": "a calculated one from the Alexandria database"}, "values": {"band_gap_eV": 0.0}, "ground_state": {"method": "r²SCAN", "program": "dft", "energy_above_hull_meV_per_atom": 58, "band_gap_eV": 0.0, "band_gap_with_spin_orbit_eV": 0.0, "magnetic_order": "antiferromagnetic"}, "notes_on_the_results": {"notes": ["The bands touch, cross or nearly do, so any gap is under 0.05 eV.", "The band edges aren't followed once the gap has closed, so how far the bands overlap or have crossed is unknown.", "HSE06's state is the lower of two that were found with the d or f orbitals filled differently, by 3 meV per atom.", "The remaining notes are on the crystal's structure and ground state.", "The ground state's moments on plutonium are the spins alone, without the orbital moments that spin–orbit coupling brings. The real moments on plutonium, and their order, may be quite different, or they may vanish."]}, "run_times": {"this_property": ["HSE06 single point with band energies, 5 runs (26 atoms, 30 k-points, spin-polarised): from 31 min (bands at 9 k-points) to 3.7 h (bands at 15 k-points) on 32 vCPUs (Intel Xeon), summing to 12 h.", "PBEsol+U single point, 5 runs (26 atoms, 9 k-points, spin-polarised): 26 to 96 s each on 4 vCPUs (Intel Xeon), summing to 4.8 min.", "PBEsol+U single point (26 atoms, 9 k-points, spin-polarised): 95 s on 16 vCPUs (Intel Xeon).", "PBEsol+U search for the lowest filling of the orbitals (26 atoms, 9 k-points, spin-polarised, light settings): 18 min on 4 vCPUs (Intel Xeon).", "Together these used 385 vCPU-hours."]}}